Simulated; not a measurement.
{"property": "capture of carriers at a defect's level", "host": "monoclinic HfO₂", "formula": "HfO2", "space_group": "P2_1/c", "defect": "Se on a site of O", "symbol": "Se_O", "level": "(+2/+1)", "lies_on": "site 2 of O's 2 kinds (3 Hf at a mean 2.08 Å in the crystal)", "series": ["Capture at the levels of Se_O in monoclinic HfO₂", "Capture at the (+2/+1) level of Se_O in monoclinic HfO₂, alone and with a neighbouring defect", "Capture at the (+2/+1) level of defects on a site of O in monoclinic HfO₂", "Capture at the (+2/+1) level of Se on an anion's site, in several hosts"], "method": "Every value is calculated by DFT, and not measured, in our plane-wave PAW DFT code. Each is under its method's name: the screened hybrid HSE06; DD-r²SCAN, which is r²SCAN with a share of 1/ε∞ = 0.22 of unscreened exact exchange; the middle-range hybrid HISS; or plain r²SCAN, whose gap is too narrow. The cell has 144 sites, on r²SCAN's lattice, with one mean-value k-point and smooth cutoffs centred on 510 eV (HSE06 and HISS) and 540 eV (DD-r²SCAN and r²SCAN). Each charge's start came from a search of many sites, shapes and spins in r²SCAN and HSE06. HSE06 relaxed those starts. To find two states that a downhill path joins, one charge's structure is then given the other charge and relaxed. Each method relaxed both states at those spins, and followed each along the line through the minima, with closed shells kept unpolarised. Lower electronic states were searched for at both minima's structures, and not at the other points. The points take a looser SCF tolerance than the default, which moved a test's energy by under 0.2 meV. Where the carrier leaves its orbital on the defect, the difference of the two curves is extended as a straight line. Levels have Kumagai and Oba's correction (Phys. Rev. B 89, 195205), and count from that method's own band edges. The ions beyond the cell are added, as a second vibration that a point charge displaces, to the relaxation energies, Huang–Rhys factors, light, barriers and cross-sections. Cross-sections follow Alkauskas, Yan and Van de Walle (Phys. Rev. B 90, 075202), on each method's anharmonic curves. All take HSE06's electron–phonon coupling with the bands within 26 meV of the edge, uncorrected for the cell's charge, and a point charge's Sommerfeld factor at HSE06's harmonic mean mass. That analysis is by our own code. There is no spin–orbit coupling, dispersion term, vibrational entropy or narrowing of the gap by vibrations.", "lab_check": {"result": "This kind missed most of the marks that were set before it was compared with measurements. Only its levels passed. The figures are HSE06's, mostly for Si, Ge and GaN, and no gate oxide or silicon nitride was checked.", "levels": "Passed in HSE06 and DD-r²SCAN, and missed in the other two. 55 of 57 were found, and missed by 0.13 eV on average (10% of the gap), and by up to 0.67. DD-r²SCAN's missed by 0.13, HISS's by 0.18 and r²SCAN's by 0.28. Differences within a host missed by 0.14 eV, which is 90% of their mean size, though those over 0.2 eV had the right sign in 93% of pairs. The only three in oxides (Ga₂O₃ and ZnO) were all about 0.4 eV too shallow (34 to 71% of their depth). HSE06's gaps of GaN and AlN are 8% too narrow, and the other hybrids' 5 to 16% too wide. Oxides' gaps may be further off.", "relaxation_energies": "Missed. 20 were too large by 0.17 eV on average (53% of the measured mean), as an offset and not a factor, and the other hybrids' were larger still. In GaN about 0.07 eV of that comes from how the measured ones are defined. Changes within a host were good to 28%, and those over 0.1 eV had the right sign in 96% of pairs. Ten phonon energies were 37% too low, largely as they leave out the ions beyond the cell.", "light": "Missed. All 16 energies were too low, by 0.45 eV on average (17%; DD-r²SCAN's missed by 12% and HISS's by 11%) and by up to 1.3 in ZnO, though changes over 0.2 eV within a host all had the right sign. Ten widths in GaN were within 11% on average, but their order was unreliable.", "cross_sections": "Missed badly. 30 of 44 got a value. The 16 that release under three times their relaxation energy were off by a median factor of 10, and by up to 10⁵. The other 14 were off by a median factor of about 6,000, and by up to 10¹⁰ or more, nearly all too low, as were all 7 at attractive centres.", "barriers": "Missed. The cross-sections' own had a value for only 11, which missed by 0.02 eV on average, or as much as their size. Of the 16 classical barriers on the curves, 8 were under 0.1 eV, and the rest were 0.12 to 2.3 eV. So a high barrier or a small cross-section here doesn't show that the real capture is slow."}, "known_error": "A random sample, of 69 levels of 25 defects, was repeated in HSE06 in a cell about twice as large, at one k-point. In gaps over 2 eV the levels moved by 0.3% of the gap on average, the relaxation energies by 1.5% of their mean and the barriers by 5% of theirs. In narrower gaps those were 1.3%, 7% and 27%, the last mostly in a few cases. Cross-sections typically moved under twofold, but at worst by over 10⁵ (in Ge). By the later, fuller set of those repeats, about one in nine distances between the minima, and one in seven Huang–Rhys factors, moved by 10% or more. Searching 26 crossings in all coordinates changed their barriers by about 20% of their mean, and lowered 5 by over 0.1 eV. In a small cell, VASP's HSE06 repeated 172 sums of the two relaxation energies to 0.3% of their mean in the wider gaps, and to 0.5% in the narrower. In one more it ended in another electronic state, and was 55% higher. A barrier that rests on an extended curve is rough. Searching 47 defects again, with three times the random moves, found a state that was over 0.1 eV lower at 5 of their 154 stable charges (3%), all in oxides.", "definitions": "Q is the mass-weighted distance along the straight line from the higher charge's minimum (x = 0) to the lower's (x = 1). A charge's relaxation energy is its energy at the other's structure above its own minimum. Its phonon energy is from the cell's curvature along Q about that minimum, and its Huang–Rhys factor counts the phonons in its relaxation. A barrier on the curves is the least classical energy at which the two states meet, with the carrier at its band's edge. Tunnelling or a crossing off the line can make a real activation energy far lower, and a repulsive centre's field adds to it. Marcus's is (released − λ)²/4λ, for the mean relaxation energy λ, where the two are within twofold. A capture is inverted if it releases more than the final charge's relaxation energy. Light's energies are vertical ones, between the level and that band's edge. They're given where they lie in the gap and both charges keep the carrier on the defect, and don't show that it glows. A width is at half height, for a Gaussian. It takes one vibration along the line for all those in the cell, and so is narrower than they would give wherever soft and stiff ones both take part. A cross-section is for direct capture by many phonons alone, into one final structure, and is the coefficient over √(3kT/m), with the density-of-states mass. It leaves out capture through excited or hydrogen-like states, other vibrations, Auger capture and light, so a real one can be far larger. The carrier is taken to be in its band, though many oxides trap holes by themselves. A host's atom between the sites, with an empty site beside it, has sometimes just swung aside by about 1 Å, with its bonds whole. A small v is a vacancy.", "notes_with_values_in_HSE06_unless_they_name_another_method": ["In this host HSE06 traps a hole with no defect, about 0.11 eV from its band's edge. So a defect binds one only by as much as its level is deeper than that.", "Some of these results are doubtful; see the notes after them."], "band_gap_eV": {"HSE06": 5.72, "DD-r²SCAN": 6.58, "HISS": 6.58, "r²SCAN": 4.59}, "level_above_valence_band_eV": {"HSE06": 2.56, "DD-r²SCAN": 2.89, "HISS": 3.13, "r²SCAN": 1.67}, "distance_between_the_minima_u½Å": {"HSE06": 5.07, "DD-r²SCAN": 4.96, "HISS": 4.86, "r²SCAN": 5.35}, "longest_move_of_an_atom_Å": {"HSE06": 0.39, "DD-r²SCAN": 0.37, "HISS": 0.36, "r²SCAN": 0.41}, "part_of_each_relaxation_energy_from_ions_beyond_the_cell_eV": 0.28, "states": [{"charge": 2, "net_spin_μB": 0, "structure_in_HSE06": "One Se lies between the sites, with 2 O at 1.88 to 2.38 Å and 3 Hf at 2.54 to 2.63 Å. A 3-fold site of O is empty, 1.39 Å from the Se.", "relaxation_energy_eV": {"HSE06": 1.94, "DD-r²SCAN": 2.03, "HISS": 2.2, "r²SCAN": 1.65}, "phonon_energy_meV": {"HSE06": 32, "DD-r²SCAN": 34, "HISS": 36, "r²SCAN": 28}, "Huang_Rhys_factor": {"HSE06": 56.0, "DD-r²SCAN": 55.0, "HISS": 56.0, "r²SCAN": 52.0}}, {"charge": 1, "net_spin_μB": 1, "structure_in_HSE06": "One Se lies between the sites, with 8 O at 2.44 to 2.99 Å and 4 Hf at 2.49 to 2.91 Å. A 3-fold site of O is empty, 1.04 Å from the Se. Only an atom's twelve nearest neighbours are counted, and others may be as near as the last.", "relaxation_energy_eV": {"HSE06": 2.11, "DD-r²SCAN": 2.18, "HISS": 2.23, "r²SCAN": 2.05}, "phonon_energy_meV": {"HSE06": 21, "DD-r²SCAN": 22, "HISS": 22, "r²SCAN": 20}, "Huang_Rhys_factor": {"HSE06": 89.0, "DD-r²SCAN": 90.0, "HISS": 90.0, "r²SCAN": 92.0}}], "electron_capture": {"reaction": "Se_O(+2) + e⁻ → Se_O(+1)", "centre": "attractive", "energy_released_eV": {"HSE06": 3.16, "DD-r²SCAN": 3.69, "HISS": 3.45, "r²SCAN": 2.92}, "barrier_rests_on_an_extended_curve_in": "HSE06, DD-r²SCAN, HISS and r²SCAN", "Marcus's_barrier_eV": {"HSE06": 0.16, "DD-r²SCAN": 0.3, "HISS": 0.17, "r²SCAN": 0.15}, "emitted_light_eV": {"HSE06": 1.05, "DD-r²SCAN": 1.51, "HISS": 1.22, "r²SCAN": 0.87}, "its_width_at_0_K_eV": {"HSE06": 0.59, "DD-r²SCAN": 0.61, "HISS": 0.61, "r²SCAN": 0.58}, "absorbed_light_that_frees_the_carrier_eV": {"HSE06": 5.09, "DD-r²SCAN": 5.72, "HISS": 5.65, "r²SCAN": 4.57}, "doubts_on_the_cross_section": "With the coupling at Se_O(+2) instead, HSE06 gives 5.7e-19 cm². An attractive centre often captures much faster through its hydrogen-like states.", "direct_multiphonon_cross_section_at_300_K_cm²": {"HSE06": 2.6e-16, "DD-r²SCAN": 1.7e-18, "HISS": 4.9e-17, "r²SCAN": 1.4e-15}, "its_range_among_the_hybrids_in_decades": 2.2, "in_HSE06": {"coupling_eV_per_u½Å": 0.0062, "coupling_taken_at": "Se_O(+1)", "Sommerfeld_factor_at_300_K": 21.0, "coefficient_at_300_K_cm³_per_s": 2.4e-09, "cross_section_cm²": {"150 K": 1.4e-16, "450 K": 4.8e-16}, "its_activation_energy_near_300_K_eV": 0.04}}, "hole_capture": {"reaction": "Se_O(+1) + h⁺ → Se_O(+2)", "centre": "repulsive", "energy_released_eV": {"HSE06": 2.56, "DD-r²SCAN": 2.89, "HISS": 3.13, "r²SCAN": 1.67}, "barrier_on_the_curves_eV": {"HSE06": 0.09, "r²SCAN": 0.0}, "Marcus's_barrier_eV": {"HSE06": 0.04, "DD-r²SCAN": 0.07, "HISS": 0.09, "r²SCAN": 0.0}, "emitted_light_eV": {"HSE06": 0.62, "DD-r²SCAN": 0.86, "HISS": 0.92}, "its_width_at_0_K_eV": {"HSE06": 0.5, "DD-r²SCAN": 0.51, "HISS": 0.54}, "absorbed_light_that_frees_the_carrier_eV": {"HSE06": 4.67, "DD-r²SCAN": 5.07, "HISS": 5.36, "r²SCAN": 3.72}, "doubts_on_the_cross_section": "With the coupling at Se_O(+1) instead, HSE06 gives 2.6e-20 cm².", "direct_multiphonon_cross_section_at_300_K_cm²": {"HSE06": 2e-18, "DD-r²SCAN": 2.6e-19, "HISS": 2.4e-19, "r²SCAN": 2.4e-17}, "its_range_among_the_hybrids_in_decades": 0.9, "in_HSE06": {"coupling_eV_per_u½Å": 0.012, "coupling_taken_at": "Se_O(+2)", "Sommerfeld_factor_at_300_K": 0.0014, "coefficient_at_300_K_cm³_per_s": 1.3e-11, "cross_section_cm²": {"150 K": 1.3e-19, "450 K": 8e-18}, "its_activation_energy_near_300_K_eV": 0.1}}, "agreement_between_methods": {"the_level_lies": {"in the gap's lower half": "HSE06, DD-r²SCAN, HISS and r²SCAN"}, "the_lower_barrier_on_the_curves_is": {"the hole's": "HSE06, DD-r²SCAN, HISS and r²SCAN"}, "the_electron's_capture_is": {"inverted": "HSE06, DD-r²SCAN, HISS and r²SCAN"}, "the_hole's_capture_is": {"inverted": "HSE06, DD-r²SCAN, HISS and r²SCAN"}, "range_of_λ_among_the_hybrids_as_percent_of_its_mean": 9}, "atoms_in_HSE06": {"orbital_that_takes_the_carrier": "By Löwdin's projections at x = 0.5 and one k-point, which can make like atoms differ, it has 45% on Se1 (mostly p), 21% on O1 (mostly p) and 6% on O2 (mostly p), and 1% on the half of the atoms that is furthest from the defect.", "bonds_and_near_distances_that_change_most_Å_from_+2_to_+1": ["O1–Se1 1.881 → 2.440", "Hf1–Se1 3.324 → 2.911", "Hf6–Se1 3.494 → 3.743", "Hf5–Se1 3.408 → 3.248", "Hf4–Se1 2.627 → 2.786", "Hf4–O1 2.257 → 2.102"], "columns": "atom | place at x = 0, in Å from the defect's middle | move to x = 1, in Å | moments at x = 0 and 1, in μB | Bader charges likewise", "nearest_atoms": ["Se1 | -0.08 0.26 0.64 | -0.08 -0.04 -0.38 | 0.00 0.48 | -0.07 -0.63", "O1 | -0.30 -1.13 1.89 | -0.17 -0.20 0.23 | 0.00 0.20 | -1.22 -1.28", "Hf1 | -0.69 0.45 -2.62 | 0.02 -0.01 0.03 | 0.00 0.04 | 2.75 2.73", "Hf2 | -1.26 -2.01 0.08 | -0.03 -0.02 0.06 | 0.00 0.04 | 2.67 2.65", "O2 | 0.74 2.45 0.24 | 0.10 0.12 0.00 | 0.00 0.05 | -1.33 -1.34", "O3 | -2.06 -0.78 -1.54 | -0.07 -0.01 -0.02 | 0.00 0.00 | -1.42 -1.42", "Hf3 | 2.16 0.88 -0.37 | -0.01 0.04 0.01 | 0.00 0.01 | 2.66 2.65", "O4 | 1.09 1.36 -2.15 | 0.03 0.05 -0.05 | 0.00 0.02 | -1.37 -1.37", "Hf4 | -1.61 0.49 2.76 | 0.08 -0.09 -0.08 | 0.00 0.00 | 2.73 2.75", "O5 | 0.49 -1.12 -3.16 | 0.01 0.01 -0.01 | 0.00 0.00 | -1.37 -1.37", "O6 | 0.63 -2.78 0.28 | -0.03 -0.02 0.04 | 0.00 0.01 | -1.37 -1.37", "O7 | 0.15 1.56 3.03 | 0.06 -0.08 -0.09 | 0.00 0.00 | -1.35 -1.36", "O8 | -1.68 1.90 -1.31 | -0.03 0.05 -0.03 | 0.00 0.06 | -1.41 -1.40", "Hf5 | -3.30 0.82 -0.32 | 0.01 -0.02 -0.02 | 0.00 0.00 | 2.78 2.77", "Hf6 | 1.37 3.00 2.23 | 0.01 0.00 -0.01 | 0.00 0.00 | 2.78 2.77"]}, "curves_in_HSE06": {"columns": "x | Q in u½Å | the cell's energy in eV above its own minimum, of Se_O(+2) | of Se_O(+1). Brackets mark a point that the curve leaves out, as one charge's electrons are changing their state there or before it, and a dash one that wasn't obtained.", "points": ["-0.73 | -3.72 | 2.646 | –", "-0.57 | -2.90 | 1.441 | –", "-0.40 | -2.04 | 0.635 | (3.454)", "-0.24 | -1.23 | 0.207 | (2.808)", "0.00 | 0.00 | 0.000 | 1.826", "0.25 | 1.27 | 0.162 | 0.979", "0.50 | 2.54 | 0.555 | 0.406", "0.75 | 3.80 | 1.075 | 0.094", "1.00 | 5.07 | 1.654 | 0.000", "1.30 | 6.58 | 2.369 | 0.115", "1.69 | 8.58 | 3.344 | 0.586", "2.07 | 10.50 | (4.446) | 1.460", "2.39 | 12.13 | – | 2.667"]}, "host_crystal": {"primitive_cell_Å": ["5.1136 0.0000 -0.0068", "0.0000 5.1816 0.0000", "-0.8647 0.0000 5.2237"], "supercell_matrix": [[-1, 2, -1], [1, 2, 1], [2, -1, -1]], "nearest_image_Å": 12.4, "means_over_directions_in_r²SCAN": {"optical_permittivity": 4.55, "static_permittivity": 17.6, "mean_longitudinal_optical_phonon_meV": 83}, "masses_of_one_band_and_valley_in_HSE06": {"electron": {"density_of_states": 1.6, "harmonic_mean": 1.3}, "hole": {"density_of_states": 3.1, "harmonic_mean": 2.7}}}, "notes_on_the_results": {"notes_with_values_in_HSE06_unless_they_name_another_method": ["In Se_O(+2), Se has left its site.", "At the other charge's structure Se_O(+2) has a lower electronic state than the one whose values are given: by 0.05 eV in DD-r²SCAN (net spin 0 μB).", "In Se_O(+1), Se has left its site.", "Se_O(+1) is never the lowest charge (a negative U), by at least 0.29 eV: +2 and 0 are equal at 2.27 eV from the valence band's edge."]}, "run_times": ["HSE06 relaxation and search for lower electronic states in our DFT code, 3 runs (144 atoms): 32 to 43 s each on one H100.", "HSE06 in our DFT code: both charges' relaxations, the points of both curves, and the searches for lower electronic states (144 atoms): 246 s on one H100.", "HSE06 relaxation of the perfect supercell, and band edges in the primitive cell, in our DFT code (144 atoms): 19 s on one H200.", "HSE06 electron–phonon couplings with the band edges in our DFT code (144 atoms): 179 s on one H100.", "DD-r²SCAN in our DFT code: both charges' relaxations, the points of both curves, and the searches for lower electronic states (144 atoms): 311 s on one H100.", "DD-r²SCAN relaxation of the perfect supercell, and band edges in the primitive cell, in our DFT code (144 atoms): 17 s on one H200.", "HISS in our DFT code: both charges' relaxations, the points of both curves, and the searches for lower electronic states (144 atoms): 306 s on one H100.", "HISS relaxation of the perfect supercell, and band edges in the primitive cell, in our DFT code (144 atoms): 49 s on one H200.", "r²SCAN in our DFT code: both charges' relaxations, the points of both curves, and the searches for lower electronic states (144 atoms): 1,416 s on 32 vCPUs (AMD EPYC 9755).", "r²SCAN relaxation of the perfect supercell, and band edges in the primitive cell, in our DFT code (144 atoms): 20 s on 32 vCPUs (AMD EPYC)."]}